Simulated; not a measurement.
{"formula": "BiSCl", "space_group": "Pnma", "property": "an insulator's gap by self-consistent GW, the same whatever the starting functional", "method": {"name": "QSGW, starting from the crystal as relaxed in r²SCAN+rVV10", "program": "VASP 6.6.1; our DFT code", "as_run": ["QSGW, by VASP on top of our DFT code's G₀W₀, on the structure that r²SCAN+rVV10 relaxed in our DFT code, without spin–orbit coupling or phonons. Starting from HSE06, the levels and orbitals are iterated in both G and the screening."], "by_quantity": ["band gap, least direct gap: QSGW"], "in_general": "Quasiparticle self-consistent GW iterates the levels and orbitals until they reproduce themselves, so it doesn't depend on the starting functional. Its screening lacks the attraction between electrons and holes and is too weak, so its gaps were 0.55 eV wider than measured ones on average over 154 crystals (Großmann and colleagues, 2025). Spin–orbit coupling and phonons, which both narrow gaps, are left out. Our DFT code calculates the first step and VASP the further cycles. Our own scripts extrapolate the first step in plane waves and k-points, add the cycles' change, corrected for their coarse mesh, and interpolate onto denser bands."}, "notes": ["QSGW, by VASP on top of our DFT code's G₀W₀, on the structure that r²SCAN+rVV10 relaxed in our DFT code, without spin–orbit coupling or phonons. Starting from HSE06, the levels and orbitals are iterated in both G and the screening."], "values": {"band_gap_by_QSGW_in_eV": 3.23, "least_direct_gap_by_QSGW_in_eV": 3.3}, "structure": {"cell": {"a": 7.815, "b": 3.99, "c": 9.898}, "sites": [["Bi", "4c", 0.1394, 0.25, 0.1342], ["S", "4c", 0.3225, 0.25, 0.451], ["Cl", "4c", 0.0175, 0.25, 0.6909]], "relaxed_in": "r²SCAN+rVV10", "starting_structure": "a measured one from the Crystallography Open Database"}, "notes_on_the_results": {"notes": ["Band gap by QSGW: 3.23 eV, indirect, from a point near k = (0, 0.19, 0) to Γ. At their nearest, the two edges' k-points lie 0.30 Å⁻¹ apart. The least direct gap is 3.30 eV, at Γ. Here k is in the reciprocal axes of the conventional cell.", "Between the two edge states HSE06 gives a gap of 2.56 eV, one step of GW from it gives 2.98 and QSGW gives 3.23.", "Spin–orbit coupling narrows r²SCAN's gap by 0.65 eV, which isn't included."], "on_the_method": {"caveats": ["The numerical error is about ±0.12 eV, its largest part from interpolating between the mesh's k-points."], "uncertainty_of_the_calculation": {"band gap": "0.12 eV"}}}, "run_times": {"this_calculation": ["Our DFT code, G₀W₀@HSE06 quasiparticle energies with their ground state (12 atoms, 8 k-points, 757 bands, 100 eV screening cutoff): 65 s on 4 vCPUs (AMD EPYC).", "Our DFT code, G₀W₀@HSE06 quasiparticle energies with their ground state (12 atoms, 20 k-points, 757 bands, 100 eV screening cutoff): 40 s on 16 vCPUs (AMD EPYC).", "Our DFT code, G₀W₀@r²SCAN quasiparticle energies with their ground state, 3 runs (12 atoms, 2 k-points): from 11 s (757 bands, 100 eV screening cutoff) to 33 s (1,557 bands, 165 eV screening cutoff) on 4 vCPUs (AMD EPYC), summing to 62 s.", "Our DFT code, G₀W₀@r²SCAN quasiparticle energies with their ground state (12 atoms, 2 k-points, 3,010 bands, 260 eV screening cutoff): 67 s on 16 vCPUs (Intel Xeon).", "Our DFT code, r²SCAN+rVV10 single point with band energies, 2 runs (12 atoms, 36 k-points): 5 s (bands at 1 k-point) and 6 s (bands at 8 k-points) on 4 vCPUs.", "Our DFT code, r²SCAN single point, 2 runs (12 atoms): 6 s (36 k-points) and 9 s (126 k-points) on 4 vCPUs (AMD EPYC).", "Our DFT code, r²SCAN single point with band energies (12 atoms, 36 k-points, bands at 68 k-points): 13 s on 16 vCPUs (Intel Xeon).", "Our DFT code, r²SCAN single point with band energies, 2 runs (12 atoms, 36 k-points): 5 s (bands at 2 k-points) and 7 s (bands at 21 k-points) on 4 vCPUs (AMD EPYC).", "Our DFT code, r²SCAN+SOC single point with band energies (12 atoms, 36 k-points, with a search for the band edges over many further k-points): 10 s on 16 vCPUs (AMD EPYC)."]}}